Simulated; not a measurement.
{"formula": "La2Pd4PtSn3", "space_group": "P-4m2", "property": "Bader charges", "method": {"name": "r²SCAN, with Bader's analysis of the density", "program": "our DFT code", "known_error": "In our tests on over 100 crystals, our DFT code's and VASP's mean charges of an element differed by 0.01 e in the median, and by about 0.3 e at most, in perchlorates, where our DFT code's match a calculation with all the electrons."}, "notes": ["Sites are numbered by element in the order of the structure's list, and are given only where an element's atoms differ by 0.05 e or more.", "A Bader charge is not an oxidation state: in a salt it's usually smaller, and in an alloy it also counts how the atoms share the space.", "Our own script averages the atoms' charges, and gives any maximum of the density on a bond between two like atoms of a non-metal or metalloid to those atoms.", "Electrons between the atoms, as in an electride, count as an atom's unless the density has a maximum there.", "The values leave out spin–orbit coupling."], "structure": {"cell": {"a": 4.38, "c": 11.431}, "sites": [["La", "2g", 0, 0.5, 0.2704], ["Pd", "1a", 0, 0, 0], ["Pd", "1b", 0.5, 0.5, 0], ["Pd", "2g", 0, 0.5, 0.6442], ["Pt", "1c", 0.5, 0.5, 0.5], ["Sn", "1d", 0, 0, 0.5], ["Sn", "2g", 0, 0.5, 0.8718]], "relaxed_in": "r²SCAN", "starting_structure": "a calculated one from the Alexandria database"}, "values": {"mean_charges_e": {"La": 1.62, "Pd": -0.75, "Pt": -0.89, "Sn": 0.21}, "charges_of_unlike_sites_e": {"Pd1": -0.68, "Pd2": -0.68, "Pd3": -0.82, "Sn1": 0.27, "Sn2": 0.18}, "mean_basin_volumes_Å3": {"La": 22.7, "Pd": 21.5, "Pt": 23.3, "Sn": 21.6}}, "ground_state": {"method": "r²SCAN", "program": "our DFT code", "energy_above_hull_meV_per_atom": 80, "magnetic_order": "none"}, "run_times": {"this_property": ["Our DFT code, r²SCAN single point with Bader charges (10 atoms, 384 k-points): 80 s on 4 vCPUs (Intel Xeon)."]}}